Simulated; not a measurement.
{"formula": "Pr3RuO7", "space_group": "Amm2", "property": "surface energy and band edges", "of": {"face": "(0 1 1)", "terminations": ["half a plane of O, with O at 0.28 Å beneath it as cut", "half a plane of O, with O at 1.38 Å and PrO2 at 1.58 Å beneath it as cut"]}, "method": {"name": "r²SCAN on a slab", "program": "our DFT code"}, "notes": ["The cut leaves half of one plane on each side, and a face that ends in a whole plane can have very different values.", "The cut breaks 15.8 Pr–O (2.30 to 3.08 Å) and 2.0 Ru–O (1.92 Å) bonds per nm², for the two new faces together.", "The slab's two sides differ, so its energy and stress are their means, and any pair of numbers is in the order of the terminations.", "The slab is bare and stoichiometric. A learned potential (PET-OMat) chose its cut.", "The remaining notes are on the crystal's structure and ground state.", "Pr is calculated as trivalent, with its 4f electrons held in the core, so their moment and levels are left out. Its PAW file is pslibrary's, regenerated with an added f projector that was set by agreement with VASP.", "Pr's filled 4f level can really lie above the anions' bands, and narrow the gap greatly.", "r²SCAN can choose the wrong magnetic order, or give one to a crystal that really has none."], "caution": "Some of these results are doubtful; see the notes after them.", "values": {"mean_surface_energy_J_per_m2": null, "ionisation_energy_eV": null, "electron_affinity_eV": null}, "structure": {"cell": {"a": 7.563, "b": 11.047, "c": 7.537}, "sites": [["Pr", "4c", 0.2476, 0, 0], ["Pr", "4d", 0, 0.2177, 0.3402], ["Pr", "4e", 0.5, 0.2241, 0.7189], ["Ru", "4c", 0.2515, 0, 0.533], ["O", "2a", 0, 0, 0.4578], ["O", "2b", 0.5, 0, 0.6184], ["O", "4d", 0, 0.1329, 0.058], ["O", "4e", 0.5, 0.1306, 0], ["O", "8f", 0.2107, 0.124, 0.7196], ["O", "8f", 0.2938, 0.1259, 0.3618]], "relaxed_in": "r²SCAN", "starting_structure": "a measured one from the Crystallography Open Database", "slab": {"atoms": 132, "thickness_A": 18.7, "surface_cell": {"a": 10.09, "b": 10.09, "gamma": 97.0}}}, "ground_state": {"method": "r²SCAN", "program": "our DFT code", "energy_above_hull_meV_per_atom": 0, "magnetic_order_without_4f_moments": "antiferromagnetic"}, "notes_on_the_results": {"notes": ["As cut, the slab has an electric field inside, from a polar cut or from charge that passes between its sides, and it wasn't relaxed. Another termination of this face needn't have one. Such a field tilts a slab's levels, and makes its energy depend on its thickness. So its figures are unreliable, and none is given as a value.", "The remaining notes are on the crystal's structure and ground state.", "The crystal's relaxation began in space group Cmcm with 22 atoms in the primitive cell, and didn't keep that symmetry.", "The pattern of the opposed spins is in doubt, since the order that was lowest in rougher runs seems to lack a change of structure by which the ground state gained.", "Without a U, the gap in r²SCAN of a compound with moments on an open d shell can be several times too narrow.", "The ground state leaves out spin–orbit coupling, which is strong on Ru, and can change or remove the moments, and with them the order and any gap."], "on_the_method": {"known_error": "None applies, since it gives no value."}}, "run_times": {"this_property": ["The learned potential PET-OMat, first guess at the structure, which DFT may not use (44 atoms): 14 s on 4 vCPUs (AMD EPYC).", "The learned potential PET-OMat, screening and relaxations of candidate slabs, 5 runs: from 89 s (at most 96 atoms, 1 face) to 9.8 min (at most 200 atoms, 8 faces) on 16 vCPUs, summing to 19 min.", "Our DFT code, r²SCAN single point, 22 runs (spin-polarised): from 31 s (44 atoms, 16 k-points) to 23 min (264 atoms, 6 k-points, cell with vacuum) on 16 vCPUs, summing to 2.2 h.", "Our DFT code, r²SCAN single point, 8 runs (spin-polarised): from 5.3 min (44 atoms, 378 k-points) to 84 min (264 atoms, 20 k-points, cell with vacuum) on 32 vCPUs, summing to 4.3 h.", "Our DFT code, r²SCAN relaxation in a fixed cell, 6 runs (spin-polarised, cell with vacuum): from 3.1 min (88 atoms, 6 k-points, 8 steps) to 11 min (176 atoms, 4 k-points, 10 steps) on 16 vCPUs (AMD EPYC), summing to 42 min.", "Our DFT code, r²SCAN relaxation in a fixed cell, 4 runs (spin-polarised, cell with vacuum): from 10 min (132 atoms, 24 k-points, 9 steps) to 73 min (264 atoms, 9 k-points, 8 steps) on 32 vCPUs, summing to 1.9 h.", "Our DFT code, r²SCAN single point with band energies, 2 runs (spin-polarised): 25 s (44 atoms, 12 k-points, bands at 1 k-point) and 8.2 min (132 atoms, 15 k-points, bands at 17 k-points, cell with vacuum) on 16 vCPUs (AMD EPYC).", "Our DFT code, r²SCAN single point with band energies, 3 runs (spin-polarised, cell with vacuum): from 28 min (264 atoms, 6 k-points, bands at 14 k-points) to 66 min (264 atoms, 20 k-points, bands at 14 k-points) on 32 vCPUs (Intel Xeon), summing to 2.1 h.", "Our DFT code, HSE06 single point with band energies (44 atoms, 12 k-points, bands at 3 k-points, spin-polarised): 9.3 min on 32 vCPUs (AMD EPYC).", "Our DFT code, HSE06 single point, unfinished (88 atoms, 6 k-points, spin-polarised, cell with vacuum): 8.3 h on 32 vCPUs (AMD EPYC).", "Together these used 591 vCPU-hours.", "These runs were for 7 cuts of its faces together."]}}